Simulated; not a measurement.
{"formula": "NaAlGe", "space_group": "P4/nmm", "property": "the elastic constants, and the bulk, shear and Young's moduli, in a hybrid", "method": {"name": "small strains in a hybrid, starting from the crystal as relaxed in HSEsol", "program": "dft", "run_in": "HSEsol", "as_run": ["The DFT code strained the relaxed crystal in HSEsol. Its stresses are corrected for a coarse k-mesh by runs of r²SCAN. r²SCAN has next to no gap there, so a second coarse mesh checks that correction."], "in_general": "The crystal is strained slightly along each independent direction, in the hybrid that relaxed it and its own magnetic order. Each cell's atoms are relaxed on a coarse k-mesh, and r²SCAN's change of stress on a fine one corrects for that, except in a magnetic or correlated insulator, or where a strain nearly closes r²SCAN's gap. The moduli are Hill's means at 0 K. The DFT code relaxes the crystal and each strained cell's atoms, and gives the stresses. Our own scripts combine them and fit the constants.", "caveats": ["Those differ slightly, which adds to the error of any difference between the runs, and can by itself fail a check."]}, "values": {"bulk_modulus_in_GPa": 42, "shear_modulus_in_GPa": 24, "Young's_modulus_in_GPa": 61}, "structure": {"origin_choice": 2, "cell": {"a": 4.137, "c": 7.323}, "sites": [["Na", "2c", 0.25, 0.25, 0.3624], ["Al", "2a", 0.75, 0.25, 0], ["Ge", "2c", 0.25, 0.25, 0.7875]], "relaxed_in": "HSEsol", "starting_structure": "a measured one from the Crystallography Open Database"}, "notes_on_the_results": {"notes": ["The DFT code strained the relaxed crystal in HSEsol. Its stresses are corrected for a coarse k-mesh by runs of r²SCAN. r²SCAN has next to no gap there, so a second coarse mesh checks that correction.", "Elastic constants in GPa (atoms relaxed under strains of about 2%, x along a and y in the plane of a and b): C₁₁ = 97.8, C₁₂ = 25.6, C₁₃ = 17.9, C₃₃ = 67.3, C₄₄ = 20.5, C₆₆ = 18.6.", "A polycrystal, by Hill's mean: bulk modulus 42.0 GPa, shear modulus 24.4 GPa, Young's modulus 61.4 GPa, Poisson's ratio 0.26.", "With 128 k-points on the coarse mesh in place of 108, the bulk and shear moduli are 41.9 and 24.5 GPa, and single strains' stiffnesses move by up to 2%.", "Held at HSEsol's lattice and not its own, and with its atoms relaxed, r²SCAN gives a bulk modulus of 43.8 GPa and a shear modulus of 27.4 GPa."], "on_the_method": {"caveats": ["With 128 k-points on the coarse mesh in place of 108, the bulk and shear moduli are 41.9 and 24.5 GPa, and single strains' stiffnesses move by up to 2%."]}}, "run_times": {"this_calculation": ["r²SCAN relaxation in a fixed cell for the elastic constants, 5 runs (6 atoms, 2,560 k-points): from 25 s (4 steps) to 1.8 min (5 steps) on 16 vCPUs (AMD EPYC), summing to 5.2 min.", "HSEsol relaxation in a fixed cell for the elastic constants, 4 runs (6 atoms, 108 k-points): from 33 s (3 steps) to 1.7 min (4 steps) on 16 vCPUs (AMD EPYC), summing to 4.3 min.", "r²SCAN single point for the elastic constants, 8 runs (6 atoms): from 5 s (108 k-points) to 6 s (128 k-points) on 4 vCPUs (AMD EPYC), summing to 47 s.", "r²SCAN single point for the elastic constants, 4 runs (6 atoms, 2,560 k-points): 7 to 18 s each on 16 vCPUs (AMD EPYC), summing to 45 s.", "HSEsol single point for the elastic constants, 4 runs (6 atoms, 128 k-points): 36 to 67 s each on 16 vCPUs (AMD EPYC), summing to 3.0 min.", "Together these used 3.6 vCPU-hours."]}}